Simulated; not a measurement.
{"formula": "Hf2VSi2", "space_group": "P4/mbm", "property": "relaxed structure and formation energy", "method": {"name": "r²SCAN", "program": "dft", "known_error": "On magnetic metals in our tests, it missed measured formation enthalpies by 0.08 eV per atom and volumes by 2% on average. Its competing phases and elements may have used any of our builds. Put on one zero, their energies agreed within 0.13 meV per atom in nine of ten, but about one magnetic run in fifty ended in another state."}, "notes": ["A learned potential took the relaxation's first steps, and DFT finished it. No distortion of lower symmetry was looked for, except any that an order of spins or orbitals brings, so the crystal may be unstable against one.", "The values with spin–orbit coupling rest on a further run, with no atom moved and the spins started along c. All the others leave it out.", "The hull is built from a list of measured and predicted phases of these elements, in the same method. Most of those were relaxed by a learned potential and then loosely by DFT, which in a few left the potential's cell as it was.", "In our tests the cohesive energies of 22 transition metals missed by 0.4 eV per atom on average, and a compound carries its elements' errors in proportion.", "The states at the Fermi level are averaged over about 0.1 eV.", "The formation energy is relative to hcp Hf, bcc V and diamond Si.", "Our list of phases has no other structure of this formula, so none was compared.", "A non-collinear magnetic order, of which none was calculated, may be lower."], "caution": "Some of these results are doubtful; see the notes after them.", "values": {"formation_energy_eV_per_atom": -0.777, "energy_above_hull_meV_per_atom": 37, "cohesive_energy_eV_per_atom": 6.12, "band_gap_eV": 0.0, "states_at_fermi_level_per_eV_per_atom": 0.44, "unenhanced_sommerfeld_coefficient_mJ_per_K2_per_mol_of_atoms": 1.03, "density_g_per_cm3": 9.36, "volume_Å3_per_atom": 16.46, "magnetic_order": "antiferromagnetic", "kind_of_order_is_decided_in_this_method": true, "net_moment_μB_per_formula_unit": 0.0, "formation_energy_with_spin_orbit_eV_per_atom": -0.779, "band_gap_with_spin_orbit_eV": 0.0, "states_at_fermi_level_with_spin_orbit_per_eV_per_atom": 0.45, "dimensions_of_bonding": 3, "is_polar": false, "nearest_neighbours_Å": {"Si–Si": 2.4, "V–Si": 2.6, "Hf–Si": 2.63}, "neighbours": {"Hf": "6 Si (2 at 2.63 and 4 at 2.76 Å), 4 V at 3.08 Å and 5 Hf (1 at 3.26 and 4 at 3.46 Å)", "V": "4 Si at 2.60 Å and 8 Hf at 3.08 Å [distorted cuboctahedron]", "Si": "1 Si at 2.40 Å, 2 V at 2.60 Å and 6 Hf (2 at 2.63 and 4 at 2.76 Å)"}, "shortest_distances_of_other_pairs_Å": {"V–V": 3.76}, "lowest_mixture_of_other_formulas": [{"formula": "Hf3Si2", "space_group": "P4/mbm", "share_of_atoms": 0.4, "formation_energy_eV_per_atom": -0.843, "structure_is_from": "the Materials Project"}, {"formula": "Hf2V3Si4", "space_group": "P2_1/c", "share_of_atoms": 0.36, "formation_energy_eV_per_atom": -0.801, "structure_is_from": "Alexandria"}, {"formula": "HfVSi", "space_group": "P4/nmm", "share_of_atoms": 0.24, "formation_energy_eV_per_atom": -0.784, "structure_is_from": "the Materials Project"}], "energy_above_that_mixture_meV_per_atom": 37}, "structure": {"cell": {"a": 6.616, "c": 3.761}, "sites": [["Hf", "4g", 0.1744, 0.6744, 0], ["V", "2b", 0, 0, 0.5], ["Si", "4h", 0.3715, 0.8715, 0.5]], "relaxed_in": "r²SCAN", "before_relaxation": {"source": "a calculated one from the Alexandria database", "space_group": "P4/mbm", "cell": {"a": 6.62, "c": 3.784}, "sites": [["Hf", "4g", 0.1749, 0.6749, 0], ["V", "2b", 0, 0, 0.5], ["Si", "4h", 0.3713, 0.8713, 0.5]]}}, "notes_on_the_results": {"notes": ["Only some starts reach its moments, and DFT often gives such a metal moments that the real one lacks, so this one's may not be real."]}, "run_times": {"relaxation_and_ground_state": ["The learned potential PET-OMat, first guess at the structure, which DFT may not use (10 atoms): 8 s on 4 vCPUs (Intel Xeon).", "r²SCAN single point, 10 runs: from 8 s (10 atoms, 192 k-points, light settings) to 49 s (20 atoms, 96 k-points, spin-polarised, light settings) on 4 vCPUs (AMD EPYC), summing to 3.7 min.", "r²SCAN single point, 5 runs (20 atoms, spin-polarised): from 12 s (96 k-points, light settings) to 45 s (256 k-points) on 16 vCPUs (AMD EPYC), summing to 1.9 min.", "r²SCAN relaxation (10 atoms, 224 k-points, 4 steps): 17 s on 4 vCPUs (AMD EPYC).", "r²SCAN relaxation, 3 runs (spin-polarised, 5 steps): from 12 s (10 atoms, 216 k-points) to 37 s (20 atoms, 5×5×5 k-mesh) on 16 vCPUs (AMD EPYC), summing to 66 s.", "r²SCAN single point with band energies (20 atoms, 256 k-points, bands at 132 k-points, spin-polarised): 81 s on 16 vCPUs (AMD EPYC).", "r²SCAN single point with density of states (20 atoms, 4×4×4 k-mesh, 8×8×8 k-mesh for the density of states, spin-polarised): 38 s on 16 vCPUs (AMD EPYC).", "r²SCAN+SOC single point with density of states (20 atoms, 4×4×4 k-mesh, 8×8×8 k-mesh for the density of states): 2.5 min on 16 vCPUs (AMD EPYC).", "Together these used 2.3 vCPU-hours."]}}